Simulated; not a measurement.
{"formula": "K2Hf(OH)6", "space_group": "R-3", "property": "electric field gradients and quadrupole couplings", "method": {"name": "r²SCAN+rVV10", "program": "dft", "known_error": "In our tests on 74 crystals, 83 quadrupole couplings of various elements lay typically 10% from the measured ones, and within 25% four times in five, though small ones can be far off."}, "notes": ["The gradients are for atoms at rest. Vzz is the tensor's principal value of largest size. A coupling is the size of eQVzz/h, for the isotope's tabulated quadrupole moment Q (Stone, IAEA, INDC(NDS)-0833, 2021).", "Spin–orbit coupling is left out, which can move the gradients at and beside Hf. In our tests it moved some heavy elements' by next to nothing, and Bi's in Bi₂Se₃ by over half.", "Our tests had no ²H. Where water or a CH₃, NH₃ or NH₄ group turns, a measured coupling is an average, and can be far smaller.", "The remaining notes are on the crystal's structure and ground state.", "The gap in r²SCAN+rVV10 is typically 20 to 30% too narrow, by our tests."], "caution": "The crystal's structure or ground state is in some doubt; see the notes after the results.", "structure": {"cell": {"a": 6.822, "c": 11.673}, "sites": [["K", "6c", 0, 0, 0.3038], ["Hf", "3a", 0, 0, 0], ["O", "18f", 0.1167, 0.2857, 0.1026], ["H", "18f", 0.0444, 0.3519, 0.1496]], "relaxed_in": "r²SCAN+rVV10", "starting_structure": "a calculated one from the Open Quantum Materials Database"}, "values": {"sites": {"K": {"Vzz_1e21_V_per_m2": -1.43, "asymmetry": 0.0, "Vzz_axis": "along c", "isotope": "39K", "quadrupole_coupling_size_MHz": 2.08, "highest_NQR_line_MHz": 1.04}, "Hf": {"Vzz_1e21_V_per_m2": -6.18, "asymmetry": 0.0, "isotope": "177Hf", "quadrupole_coupling_size_MHz": 503, "highest_NQR_line_MHz": 108}, "O": {"Vzz_1e21_V_per_m2": 10.2, "asymmetry": 0.2, "isotope": "17O", "quadrupole_coupling_size_MHz": 6.3, "highest_NQR_line_MHz": 1.87}, "H": {"Vzz_1e21_V_per_m2": 3.23, "asymmetry": 0.01, "isotope": "2H", "quadrupole_coupling_size_MHz": 0.223, "highest_NQR_line_MHz": 0.168}}}, "ground_state": {"method": "r²SCAN+rVV10", "program": "dft", "energy_above_hull_meV_per_atom": 6, "magnetic_order": "none"}, "notes_on_the_results": {"notes": ["The remaining notes are on the crystal's structure and ground state.", "The crystal's relaxation moved far from the starting structure.", "The crystal's strongest bonds, judged by their lengths, formed layers before its relaxation, and now form a three-dimensional network."]}, "run_times": {"this_property": ["r²SCAN+rVV10 single point with electric field gradients (15 atoms, 7×7×7 k-mesh): 7 s on 16 vCPUs (Intel Xeon)."]}}